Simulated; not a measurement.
{"formula": "B8O", "space_group": "Cm", "property": "piezoelectric response", "method": {"name": "r²SCAN, from the Berry phases and stresses of strained cells, the Born charges and the vibrations at Γ, at 0 K", "program": "dft", "known_error": "In our tests of r²SCAN on three crystals like wurtzite, d₃₃ was 2 to 20% from the measured one, and a soft crystal's coefficients, or those whose electrons' and atoms' parts largely cancel, can be much further off."}, "notes": ["The coefficients are the independent ones of one domain, in Voigt's notation, with x along a and y in the plane of a and b. e is for a held strain, and d for a free crystal. Both change sign in the inverted crystal.", "The remaining notes are on the crystal's structure and ground state.", "The gap in r²SCAN is typically 20 to 30% too narrow, by our tests."], "structure": {"cell": {"a": 8.77, "b": 5.301, "c": 9.117, "beta": 110.2}, "sites": [["B", "2a", 0, 0, 0], ["B", "2a", 0.0739, 0, 0.655], ["B", "2a", 0.2031, 0, 0.9864], ["B", "2a", 0.3724, 0, 0.1438], ["B", "2a", 0.4973, 0, 0.4758], ["B", "2a", 0.5792, 0, 0.1527], ["B", "2a", 0.7053, 0, 0.4829], ["B", "2a", 0.8664, 0, 0.6534], ["B", "4b", 0.0023, 0.2204, 0.2065], ["B", "4b", 0.0751, 0.2609, 0.9216], ["B", "4b", 0.0768, 0.2349, 0.4134], ["B", "4b", 0.2022, 0.1659, 0.8186], ["B", "4b", 0.2068, 0.3305, 0.3138], ["B", "4b", 0.3672, 0.3344, 0.8245], ["B", "4b", 0.3714, 0.1698, 0.3094], ["B", "4b", 0.4949, 0.2373, 0.7179], ["O", "2a", 0.1029, 0, 0.5047], ["O", "2a", 0.4654, 0, 0.6264], ["O", "2a", 0.6107, 0, 0.0067]], "relaxed_in": "r²SCAN", "starting_structure": "a calculated one from the Materials Project"}, "values": {"largest_longitudinal_e_C_per_m2": 0.21, "largest_longitudinal_d_pC_per_N": 0.6, "largest_shear_d_pC_per_N": 1.3, "size_of_hydrostatic_d_pC_per_N": 0.2, "largest_longitudinal_g_mV_m_per_N": 8.7, "largest_thickness_coupling_k2_percent": 0.1, "largest_shear_thickness_coupling_k2_percent": 0.3, "largest_clamped_film_e31f_C_per_m2": 0.2, "largest_harvesting_figure_GPa": 0.61, "e_C_per_m2": {"e11": 0.01, "e12": 0.0, "e13": -0.01, "e15": 0.01, "e24": 0.23, "e26": -0.07, "e31": 0.0, "e32": 0.02, "e33": 0.09, "e35": -0.03}, "d_pC_per_N": {"d11": 0.0, "d12": 0.0, "d13": 0.0, "d15": 0.0, "d24": 1.3, "d26": -0.2, "d31": 0.0, "d32": 0.0, "d33": 0.2, "d35": -0.2}, "elastic_constants_GPa": {"C11": 487, "C12": 74.4, "C13": 51.6, "C22": 520, "C23": 88.0, "C33": 515, "C44": 171, "C55": 194, "C66": 210, "C15": 24.7, "C25": -38.9, "C35": -3.2, "C46": -19.6}}, "ground_state": {"method": "r²SCAN", "program": "dft", "energy_above_hull_meV_per_atom": 20, "magnetic_order": "none"}, "notes_on_the_results": {"notes": ["The longitudinal e is largest in size along (x, y, z) = (−0.17, 0.76, 0.63), at +0.21 C/m². Of that, −0.18 comes from the electrons with the atoms held, and +0.39 from the atoms' shifts.", "A plate's most nearly longitudinal thickness vibration has a coupling k² of up to 0.1%, with the plate's normal along (x, y, z) = (−0.09, 0.74, 0.66). Along it, the static permittivity with the cell held is 7.2, and the stiffness against stretching is 485 GPa. A shear thickness vibration's k² is up to 0.3%, with the normal along b. Its motion is along (x, y, z) = (0.39, 0.00, 0.92), with an e of 0.18 C/m² in size and a stiffness at zero field of 163 GPa. The static permittivity along that normal is 7.3.", "In a film that its substrate holds in the plane, the transverse coefficient e₃₁,f, which is the charge on its faces for a stretch in the plane, is up to 0.20 C/m² in size, with the film's normal along (x, y, z) = (−0.17, 0.82, 0.54). With that normal, e₃₁,f is −0.20 C/m² for a stretch along (x, y, z) = (−0.15, −0.56, 0.81), against −0.03 for one across that. Of the −0.20, +0.28 comes from the electrons with the atoms held, and −0.48 from the atoms' shifts. The harvesting figure e₃₁,f²/ε is up to 0.61 GPa, with the normal along (x, y, z) = (−0.17, 0.82, 0.54), where the film's relative permittivity is 7.2.", "In size, the largest longitudinal d is 0.6 pC/N, along (x, y, z) = (−0.11, 0.78, 0.62). The largest voltage coefficient g of a plate with electrodes on its faces, which is d over the free crystal's permittivity, both along its normal, is 8.7 mV m/N, along (x, y, z) = (−0.11, 0.77, 0.63). The largest shear coefficient of any cut is 1.3 pC/N in size, with the field along b, and the shear in a plane that contains the field. The hydrostatic coefficient, which is the polarisation that an equal pressure on all sides gives, is 0.2 pC/N in size."]}, "run_times": {"this_property": ["r²SCAN DFPT Γ-point phonons, permittivity and Born charges with their ground state (27 atoms, 75 k-points, further k-points of its own for the field's response): 65 s on 16 vCPUs (AMD EPYC).", "r²SCAN single point with Berry-phase polarisation, 6 runs (27 atoms, 5×5×5 k-mesh): 16 to 26 s each on 16 vCPUs (AMD EPYC), summing to 2.0 min.", "r²SCAN single point with Berry-phase polarisation, 3 runs (27 atoms, 5×5×5 k-mesh): 49 to 78 s each on 4 vCPUs (AMD EPYC), summing to 3.0 min.", "Together these used 61 vCPU-minutes."]}}